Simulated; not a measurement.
{"material": "IrSi on CdSe(000-1)", "family": "semiconductors under one contact", "design": {"semiconductor": "CdSe", "face": "(000-1)", "contact": "IrSi"}, "name": "IrSi on CdSe(000-1)", "semiconductor": "CdSe", "semiconductor_face": "(000-1)", "contact": "IrSi", "contact_structure": "MnP type", "contact_space_group": "Pnma", "spin": "none, so any magnetic order is left out", "terminating_element": null, "segregated_element": null, "method": "Periodic cells of alternating semiconductor and contact, each with two interfaces and its own orientation of the contact, which takes the strain. The learned potential PET-MAD chose each cell's endings and arrangement. Our DFT code then relaxed all but the semiconductor's middle in r²SCAN (PAW, 480 eV). A barrier joins r²SCAN's Fermi level to the bulk's HSE06 band edges through the electrostatic potential in that middle, with spin–orbit coupling in the valence edge. It is the named face's, and the interface energy is the mean of that face's and the opposite one's. The interface energy is against the bulk semiconductor and the strained contact, whose strain energy is the learned potential's, at the chemical potentials given, which are in the middle of any range that is left free, and against the pure element for any added atoms. That with no reservoir has each cell at the potentials that favour it least, of those that the two crystals allow. A relaxation has settled once its forces are under 0.12 eV/Å and the next step promises under 0.03 eV, or once they are under 0.35 eV/Å and two steps have gained under 0.03 eV.", "check_against_measurements": {"summary": "The calculated electron barriers were compared with 84 published values, for cleanly laid metals and a few silicides on 16 semiconductors, and their difference between two semiconductors under one contact was 0.42 eV off (root mean square), or 0.38 eV without two partly finished cases. Diamond, SiC, GaN and ZnO were then set aside, as their barriers had been 0.6 to 1.2 eV off in separate checks of changing the contact, and on the other eleven it was 0.30 eV off, against 0.58 eV for predicting none, with barriers that were 0.16 eV too low on average, and nearly 0.4 eV on ZnS, ZnTe and CdTe. The difference between two contacts on one III–V crystal was worse than predicting none, and so was that between two nitrides or other such compounds on Si or Ge. On Ge, counting a later comparison, six of the seven contacts that were calculated under 0.35 eV measure 0.49 to 0.60. The ordered alloys, InAs, GaSb, AlSb, AlP, BP, BAs, BeTe, CdSe, the polar faces of CdS, compound contacts on any of these but Si and Ge, hole barriers, interface energies and the effect of changing the face are unchecked.", "properties": {"electron barrier": {"bar": "missed, with an error in a change of 0.42 eV, against a bar of 0.40 and 1.50 for predicting no change, once two partly finished cases are counted", "least_change_taken_as_resolved": "0.45 eV"}}, "failed": {"a barrier's change between two contacts on one III–V crystal": "an error in a change of 0.22 eV, against a bar of 0.40 and 0.17 for predicting no change", "a barrier's change between two nitrides or other such compounds on Si or Ge": "an error in a change of 0.36 eV, against a bar of 0.40 and 0.26 for predicting no change"}}, "notes": ["on this polar face the barrier is rough, as the potential's slope in the semiconductor's middle is followed in a straight line to the face", "every interface is clean and at 0 K; the search lets the outer 3 to 4 Å of each crystal mix, which for a reactive metal can take up most or all of the contact, as that may be only 11 Å thick", "the search is short and can miss the lowest arrangement, and the barriers have no image lowering or band bending", "the k-mesh is shifted to leave out the zone's centre, so states at a band's very edge aren't sampled; a negative barrier means that the Fermi level lies in the band, and its size is rough", "VASP supplied the band edges' small steps from the k-mesh to the true extrema, and the spin–orbit shift", "the search could add or remove outer atoms, so the element that meets the contact needn't be the one that usually ends this face"], "caution": "Some of these results are doubtful; see the notes after them.", "electron_barrier_eV": 0.3, "hole_barrier_eV": 1.12, "hse06_band_gap_eV": 1.41, "interface_energy_J_per_m2": 1.58, "interface_energy_with_no_reservoir_J_per_m2": 2.06, "values_are": "means over the cells", "cells_without_a_result": 0, "barrier_standard_error_eV": 0.1, "barrier_standard_error_is": "from the 0.14 eV by which such a contact's cells usually scatter", "chemical_potentials_against_the_elements_eV": {"Cd": -0.76, "Se": -0.76, "Ir": -0.73, "Si": -0.73}, "cells": [{"contact_face": "(100)", "contact_strains_percent": [0.8, -4.5], "area_angstrom2": 98.1, "formula": "Cd41Ir50Se49Si55", "electron_barrier_eV": 0.35, "hole_barrier_eV": 1.07, "interface_energy_J_per_m2": 1.61, "rough_electron_barrier_at_the_opposite_face_eV": -0.19, "k_mesh": [4, 2, 1], "largest_force_eV_per_angstrom": 0.343, "relaxation_settled": true, "thickest_mixed_layer_angstrom": 0.0, "contact_atoms": 105, "contact_atoms_over_3.6_angstrom_from_the_semiconductors": 80, "structure_from_the_learned_potential": {"lattice_angstrom": [[-4.346, 7.528, 0.0], [-8.692, -7.528, 0.0], [3.249, -1.63, 41.96]], "species": ["Si", "Si", "Si", "Si", "Si", "Si", "Si", "Si", "Si", "Si", "Ir", "Ir", "Ir", "Ir", "Ir", "Ir", "Ir", "Ir", "Ir", "Ir", "Si", "Si", "Si", "Si", "Si", "Se", "Se", "Se", "Se", "Se", "Se", "Se", "Cd", "Cd", "Cd", "Cd", "Cd", "Cd", "Se", "Se", "Se", "Se", "Se", "Se", "Cd", "Cd", "Cd", "Cd", "Cd", "Cd", "Se", "Se", "Se", "Se", "Se", "Se", "Cd", "Cd", "Cd", "Cd", "Cd", "Cd", "Se", "Se", "Se", "Se", "Se", "Se", "Cd", "Cd", "Cd", "Cd", "Cd", "Cd", "Se", "Se", "Se", "Se", "Se", "Se", "Cd", "Cd", "Cd", "Cd", "Cd", "Cd", "Se", "Se", "Se", "Se", "Se", "Se", "Cd", "Cd", "Cd", "Cd", "Cd", "Cd", "Se", "Se", "Se", "Se", "Se", "Se", "Cd", "Cd", "Cd", "Cd", "Se", "Se", "Se", "Cd", "Se", "Se", "Se", "Si", "Si", "Si", "Si", "Si", "Si", "Si", "Si", "Si", "Si", "Ir", "Ir", "Ir", "Ir", "Ir", "Ir", "Ir", "Ir", "Ir", "Ir", "Si", "Si", "Si", "Si", "Si", "Si", "Si", "Si", "Si", "Si", "Ir", "Ir", "Ir", "Ir", "Ir", "Ir", "Ir", "Ir", "Ir", "Ir", "Si", "Si", "Si", "Si", "Si", "Si", "Si", "Si", "Si", "Si", "Ir", "Ir", "Ir", "Ir", "Ir", "Ir", "Ir", "Ir", "Ir", "Ir", "Si", "Si", "Si", "Si", "Si", "Si", "Si", "Si", "Si", "Si", "Ir", "Ir", "Ir", "Ir", "Ir", "Ir", "Ir", "Ir", "Ir", "Ir"], "cartesian_positions_angstrom": [[-4.962, 7.088, -16.362], [-7.639, -1.983, -16.288], [-6.75, 0.978, -16.244], [-5.825, 4.016, -16.151], [-8.524, -4.908, -16.14], [-10.261, 0.3, -15.53], [-3.276, 1.795, -15.487], [-4.032, -1.308, -15.488], [-9.4, 3.304, -15.449], [-11.02, -2.68, -15.408], [-2.25, -0.053, -14.566], [-7.184, -3.613, -14.513], [-6.297, -0.84, -14.477], [-9.16, -1.443, -14.447], [-7.534, 4.213, -14.434], [-10.22, -4.606, -14.438], [-8.065, -6.714, -14.41], [-5.512, 2.124, -14.387], [-4.423, 5.606, -14.36], [-8.431, 1.357, -14.309], [-3.801, 3.531, -13.598], [-10.575, 1.956, -13.541], [-4.346, 0.311, -13.51], [-11.2, -1.009, -13.376], [-5.06, -2.429, -13.26], [-0.859, -0.26, -12.646], [-7.86, -0.578, -12.597], [-7.009, 2.734, -12.559], [-2.371, 2.73, -11.988], [-6.466, -3.85, -11.936], [-4.235, -0.866, -11.53], [-10.986, -0.806, -11.096], [-10.852, -3.422, -9.732], [-4.343, 7.56, -9.362], [-8.766, -0.045, -9.572], [-4.219, 0.171, -9.044], [-6.538, -3.758, -9.01], [-6.53, 3.732, -8.863], [-10.818, 1.269, -8.382], [-4.352, -2.45, -8.403], [-8.716, -2.466, -8.464], [-6.605, 1.172, -8.518], [-4.339, 5.029, -8.453], [-2.048, 1.466, -8.488], [-10.865, 1.255, -5.757], [-4.346, -2.509, -5.757], [-8.692, -2.509, -5.757], [-6.519, 1.255, -5.757], [-4.346, 5.018, -5.757], [-2.173, 1.255, -5.757], [-8.692, 0.0, -4.877], [-6.519, 3.764, -4.877], [-6.519, -3.764, -4.877], [-4.346, 0.0, -4.877], [-10.865, -3.764, -4.877], [0.0, 0.0, -4.877], [-8.692, 0.0, -2.212], [-6.519, 3.764, -2.212], [-6.519, -3.764, -2.212], [-4.346, 0.0, -2.212], [-10.865, -3.764, -2.212], [0.0, 0.0, -2.212], [-10.865, 1.255, -1.332], [-4.346, -2.509, -1.332], [-8.692, -2.509, -1.332], [-6.519, 1.255, -1.332], [-4.346, 5.018, -1.332], [-2.173, 1.255, -1.332], [-10.865, 1.255, 1.332], [-4.346, -2.509, 1.332], [-8.692, -2.509, 1.332], [-6.519, 1.255, 1.332], [-4.346, 5.018, 1.332], [-2.173, 1.255, 1.332], [-8.692, 0.0, 2.212], [-6.519, 3.764, 2.212], [-6.519, -3.764, 2.212], [-4.346, 0.0, 2.212], [-10.865, -3.764, 2.212], [0.0, 0.0, 2.212], [-8.692, 0.0, 4.877], [-6.519, 3.764, 4.877], [-6.519, -3.764, 4.877], [-4.346, 0.0, 4.877], [-10.865, -3.764, 4.877], [0.0, 0.0, 4.877], [-10.865, 1.255, 5.757], [-4.346, -2.509, 5.757], [-8.692, -2.509, 5.757], [-6.519, 1.255, 5.757], [-4.346, 5.018, 5.757], [-2.173, 1.255, 5.757], [-10.913, 1.343, 8.444], [-4.51, -2.646, 8.401], [-8.568, -2.598, 8.389], [-6.36, 1.153, 8.403], [-4.432, 5.251, 8.392], [-2.128, 1.238, 8.46], [-10.944, -3.655, 9.065], [-6.512, 3.721, 9.09], [-8.634, -0.021, 9.103], [-6.568, -3.796, 9.502], [-4.247, -0.137, 9.411], [0.014, 0.083, 9.631], [-2.693, 4.356, 11.57], [-6.715, 3.528, 11.651], [-8.442, -0.183, 11.67], [-4.105, -0.4, 12.054], [-2.318, 1.848, 12.358], [-4.744, -3.142, 12.393], [-10.449, 1.315, 12.48], [-8.68, -7.222, 12.475], [-9.074, -2.515, 12.753], [-6.328, 1.128, 12.752], [-4.93, 5.066, 12.856], [-2.6, 2.196, 14.564], [-9.757, 1.071, 14.589], [-3.451, -0.65, 14.565], [-4.408, -3.441, 14.591], [-10.073, -2.132, 14.778], [-6.188, 1.542, 15.106], [-8.678, -7.314, 15.143], [-4.953, 4.628, 15.252], [-7.972, -4.367, 15.416], [-7.031, -1.284, 15.382], [-8.283, 2.28, 16.1], [-4.313, 2.525, 16.123], [-9.073, -0.541, 16.214], [-10.162, -4.028, 16.209], [-11.857, -1.564, 16.219], [-2.957, -2.333, 16.198], [-2.185, 0.575, 16.254], [-6.085, -3.209, 16.253], [-5.094, -0.308, 16.283], [-11.201, 1.358, 16.368], [-5.392, 6.286, 17.251], [-6.336, 3.282, 17.235], [-8.313, -2.624, 17.328], [-7.197, 0.398, 17.351], [-9.023, -5.813, 17.381], [-4.637, -1.976, 18.052], [-3.787, 0.978, 18.071], [-9.881, 2.624, 18.077], [-2.972, 4.04, 18.02], [-10.732, -0.388, 18.11], [-5.676, -0.095, 19.141], [-4.792, 2.877, 19.041], [-6.555, -3.012, 19.096], [-3.894, 5.944, 19.064], [-7.406, -6.027, 19.159], [-6.837, 5.002, 19.045], [-1.637, 0.427, 19.103], [-7.7, 2.111, 19.03], [-9.48, -4.012, 19.077], [-8.578, -0.878, 19.083], [-3.504, -0.643, 20.133], [-2.62, 2.365, 20.084], [-4.395, -3.562, 20.117], [-10.417, -2.096, 20.085], [-9.583, 0.983, 20.123], [-6.991, -1.322, 20.889], [-6.1, 1.662, 20.853], [-7.86, -4.316, 20.882], [-5.199, 4.64, 20.831], [-8.677, -7.383, 20.886], [-5.09, -0.226, 21.944], [-4.217, 2.733, 21.878], [-5.983, -3.203, 21.909], [-3.35, 5.761, 21.857], [-11.176, 1.333, 21.913], [-3.034, -2.362, 21.884], [-2.161, 0.634, 21.912], [-8.238, 2.242, 21.862], [-9.997, -3.839, 21.909], [-9.113, -0.75, 21.901], [-5.501, 6.28, 22.896], [-9.015, -5.73, 22.928], [-6.342, 3.296, 22.913], [-8.176, -2.674, 22.931], [-7.239, 0.339, 22.92], [-4.652, -1.961, 23.676], [-3.746, 1.031, 23.702], [-9.872, 2.566, 23.659], [-2.904, 4.03, 23.687], [-10.757, -0.402, 23.658], [-5.643, -0.055, 24.77], [-4.754, 2.908, 24.702], [-6.555, -3.074, 24.698], [-3.889, 5.942, 24.64], [-7.385, -6.038, 24.704], [-6.829, 4.988, 24.693], [-1.62, 0.468, 24.735], [-7.708, 2.042, 24.668], [-9.46, -4.04, 24.764], [-8.562, -0.829, 24.702]]}, "structure_relaxed_in_r2scan": {"lattice_angstrom": [[-4.346, 7.528, 0.0], [-8.692, -7.528, 0.0], [3.288, -1.577, 41.858]], "species": ["Si", "Si", "Si", "Si", "Si", "Si", "Si", "Si", "Si", "Si", "Ir", "Ir", "Ir", "Ir", "Ir", "Ir", "Ir", "Ir", "Ir", "Ir", "Si", "Si", "Si", "Si", "Si", "Se", "Se", "Se", "Se", "Se", "Se", "Se", "Cd", "Cd", "Cd", "Cd", "Cd", "Cd", "Se", "Se", "Se", "Se", "Se", "Se", "Cd", "Cd", "Cd", "Cd", "Cd", "Cd", "Se", "Se", "Se", "Se", "Se", "Se", "Cd", "Cd", "Cd", "Cd", "Cd", "Cd", "Se", "Se", "Se", "Se", "Se", "Se", "Cd", "Cd", "Cd", "Cd", "Cd", "Cd", "Se", "Se", "Se", "Se", "Se", "Se", "Cd", "Cd", "Cd", "Cd", "Cd", "Cd", "Se", "Se", "Se", "Se", "Se", "Se", "Cd", "Cd", "Cd", "Cd", "Cd", "Cd", "Se", "Se", "Se", "Se", "Se", "Se", "Cd", "Cd", "Cd", "Cd", "Se", "Se", "Se", "Cd", "Se", "Se", "Se", "Si", "Si", "Si", "Si", "Si", "Si", "Si", "Si", "Si", "Si", "Ir", "Ir", "Ir", "Ir", "Ir", "Ir", "Ir", "Ir", "Ir", "Ir", "Si", "Si", "Si", "Si", "Si", "Si", "Si", "Si", "Si", "Si", "Ir", "Ir", "Ir", "Ir", "Ir", "Ir", "Ir", "Ir", "Ir", "Ir", "Si", "Si", "Si", "Si", "Si", "Si", "Si", "Si", "Si", "Si", "Ir", "Ir", "Ir", "Ir", "Ir", "Ir", "Ir", "Ir", "Ir", "Ir", "Si", "Si", "Si", "Si", "Si", "Si", "Si", "Si", "Si", "Si", "Ir", "Ir", "Ir", "Ir", "Ir", "Ir", "Ir", "Ir", "Ir", "Ir"], "cartesian_positions_angstrom": [[-4.955, 7.041, -16.288], [-7.691, -2.003, -16.187], [-6.79, 0.92, -16.124], [-5.868, 3.918, -16.029], [-8.573, -4.931, -16.061], [-10.313, 0.26, -15.457], [-3.314, 1.76, -15.379], [-4.048, -1.408, -15.358], [-9.44, 3.234, -15.34], [-11.063, -2.715, -15.313], [-2.276, -0.101, -14.502], [-7.241, -3.674, -14.427], [-6.324, -0.918, -14.382], [-9.192, -1.49, -14.367], [-7.574, 4.093, -14.267], [-10.241, -4.656, -14.356], [-8.058, -6.702, -14.314], [-5.511, 2.161, -14.233], [-4.434, 5.599, -14.269], [-8.488, 1.218, -14.334], [-3.779, 3.532, -13.477], [-10.556, 1.916, -13.436], [-4.384, 0.269, -13.454], [-11.214, -1.02, -13.265], [-5.056, -2.458, -13.101], [-0.884, -0.253, -12.582], [-7.89, -0.466, -12.571], [-6.786, 2.967, -12.217], [-2.36, 2.714, -11.895], [-6.534, -3.876, -11.87], [-4.198, -0.896, -11.453], [-10.976, -0.802, -10.983], [-10.868, -3.354, -9.685], [-4.354, 7.535, -9.241], [-8.793, 0.045, -9.369], [-4.319, 0.125, -8.945], [-6.45, -3.616, -8.938], [-6.428, 3.789, -9.695], [-10.879, 1.382, -8.346], [-4.171, -2.51, -8.401], [-8.694, -2.436, -8.42], [-6.613, 1.33, -8.507], [-4.402, 4.987, -8.445], [-2.102, 1.441, -8.458], [-10.865, 1.255, -5.757], [-4.346, -2.509, -5.757], [-8.692, -2.509, -5.757], [-6.519, 1.255, -5.757], [-4.346, 5.018, -5.757], [-2.173, 1.255, -5.757], [-8.692, 0.0, -4.877], [-6.519, 3.764, -4.877], [-6.519, -3.764, -4.877], [-4.346, 0.0, -4.877], [-10.865, -3.764, -4.877], [0.0, 0.0, -4.877], [-8.692, 0.0, -2.212], [-6.519, 3.764, -2.212], [-6.519, -3.764, -2.212], [-4.346, 0.0, -2.212], [-10.865, -3.764, -2.212], [0.0, 0.0, -2.212], [-10.865, 1.255, -1.332], [-4.346, -2.509, -1.332], [-8.692, -2.509, -1.332], [-6.519, 1.255, -1.332], [-4.346, 5.018, -1.332], [-2.173, 1.255, -1.332], [-10.865, 1.255, 1.332], [-4.346, -2.509, 1.332], [-8.692, -2.509, 1.332], [-6.519, 1.255, 1.332], [-4.346, 5.018, 1.332], [-2.173, 1.255, 1.332], [-8.692, 0.0, 2.212], [-6.519, 3.764, 2.212], [-6.519, -3.764, 2.212], [-4.346, 0.0, 2.212], [-10.865, -3.764, 2.212], [0.0, 0.0, 2.212], [-8.692, 0.0, 4.877], [-6.519, 3.764, 4.877], [-6.519, -3.764, 4.877], [-4.346, 0.0, 4.877], [-10.865, -3.764, 4.877], [0.0, 0.0, 4.877], [-10.865, 1.255, 5.757], [-4.346, -2.509, 5.757], [-8.692, -2.509, 5.757], [-6.519, 1.255, 5.757], [-4.346, 5.018, 5.757], [-2.173, 1.255, 5.757], [-10.895, 1.326, 8.456], [-4.506, -2.638, 8.408], [-8.561, -2.595, 8.398], [-6.351, 1.17, 8.412], [-4.43, 5.241, 8.398], [-2.124, 1.242, 8.477], [-10.937, -3.65, 9.066], [-6.518, 3.731, 9.099], [-8.618, -0.024, 9.11], [-6.557, -3.807, 9.494], [-4.244, -0.134, 9.397], [0.022, 0.08, 9.605], [-2.682, 4.405, 11.578], [-6.783, 3.56, 11.674], [-8.399, -0.222, 11.687], [-4.122, -0.373, 12.066], [-2.339, 1.876, 12.337], [-4.819, -3.128, 12.444], [-10.414, 1.244, 12.526], [-8.701, -7.196, 12.484], [-9.053, -2.536, 12.766], [-6.327, 1.156, 12.746], [-4.939, 5.066, 12.834], [-2.612, 2.177, 14.547], [-9.728, 1.07, 14.634], [-3.432, -0.646, 14.541], [-4.4, -3.441, 14.623], [-10.088, -2.141, 14.809], [-6.169, 1.549, 15.108], [-8.66, -7.304, 15.116], [-4.952, 4.645, 15.228], [-7.979, -4.385, 15.427], [-7.047, -1.304, 15.445], [-8.242, 2.321, 16.127], [-4.307, 2.559, 16.125], [-9.082, -0.562, 16.245], [-10.163, -4.072, 16.18], [-11.876, -1.548, 16.23], [-2.912, -2.309, 16.183], [-2.165, 0.554, 16.24], [-6.142, -3.248, 16.251], [-5.123, -0.32, 16.268], [-11.222, 1.356, 16.396], [-5.366, 6.276, 17.258], [-6.303, 3.294, 17.212], [-8.37, -2.627, 17.385], [-7.205, 0.43, 17.329], [-9.035, -5.838, 17.408], [-4.615, -1.972, 18.009], [-3.737, 0.938, 18.046], [-9.886, 2.659, 18.075], [-2.968, 3.989, 18.028], [-10.763, -0.368, 18.157], [-5.66, -0.092, 19.112], [-4.797, 2.78, 19.04], [-6.553, -2.935, 19.087], [-3.858, 5.877, 19.059], [-7.386, -5.955, 19.177], [-6.822, 4.967, 19.035], [-1.598, 0.361, 19.105], [-7.701, 2.154, 19.021], [-9.496, -4.054, 19.08], [-8.571, -0.792, 19.078], [-3.499, -0.662, 20.123], [-2.608, 2.304, 20.09], [-4.417, -3.528, 20.117], [-10.363, -2.104, 20.094], [-9.589, 1.041, 20.123], [-7.038, -1.28, 20.886], [-6.127, 1.663, 20.847], [-7.876, -4.278, 20.906], [-5.181, 4.586, 20.815], [-8.593, -7.415, 20.899], [-5.11, -0.228, 21.91], [-4.216, 2.662, 21.89], [-6.008, -3.129, 21.898], [-3.344, 5.667, 21.844], [-11.151, 1.413, 21.926], [-3.026, -2.358, 21.869], [-2.147, 0.556, 21.906], [-8.243, 2.317, 21.845], [-10.025, -3.931, 21.904], [-9.144, -0.688, 21.887], [-5.462, 6.232, 22.893], [-9.008, -5.773, 22.925], [-6.323, 3.296, 22.918], [-8.262, -2.646, 22.932], [-7.26, 0.383, 22.901], [-4.656, -1.939, 23.67], [-3.719, 1.002, 23.694], [-9.888, 2.603, 23.664], [-2.906, 3.979, 23.704], [-10.795, -0.398, 23.638], [-5.634, -0.011, 24.708], [-4.768, 2.85, 24.732], [-6.592, -3.031, 24.679], [-3.873, 5.89, 24.627], [-7.4, -6.038, 24.703], [-6.818, 4.969, 24.684], [-1.627, 0.4, 24.742], [-7.704, 2.101, 24.65], [-9.482, -4.075, 24.762], [-8.552, -0.753, 24.676]]}}, {"contact_face": "(001)", "contact_strains_percent": [3.7, 2.0], "area_angstrom2": 114.5, "formula": "Cd53Ir48Se56Si48", "electron_barrier_eV": 0.25, "hole_barrier_eV": 1.16, "interface_energy_J_per_m2": 1.55, "rough_electron_barrier_at_the_opposite_face_eV": -0.31, "depth_of_the_deepest_atom_whose_bonding_differs_from_the_bulks_angstrom": 3.9, "k_mesh": [4, 4, 1], "largest_force_eV_per_angstrom": 0.093, "relaxation_settled": true, "thickest_mixed_layer_angstrom": 0.0, "contact_atoms": 96, "contact_atoms_over_3.6_angstrom_from_the_semiconductors": 64, "structure_from_the_learned_potential": {"lattice_angstrom": [[8.692, 7.528, 0.0], [-10.865, 3.764, 0.0], [-7.254, -0.861, 40.15]], "species": ["Si", "Si", "Si", "Si", "Si", "Si", "Si", "Si", "Si", "Si", "Si", "Si", "Ir", "Ir", "Ir", "Ir", "Ir", "Ir", "Ir", "Ir", "Ir", "Ir", "Ir", "Ir", "Si", "Si", "Si", "Si", "Si", "Si", "Cd", "Se", "Cd", "Cd", "Cd", "Se", "Se", "Se", "Se", "Se", "Se", "Cd", "Cd", "Cd", "Cd", "Cd", "Cd", "Cd", "Se", "Se", "Se", "Se", "Se", "Se", "Se", "Cd", "Cd", "Cd", "Cd", "Cd", "Cd", "Cd", "Se", "Se", "Se", "Se", "Se", "Se", "Se", "Cd", "Cd", "Cd", "Cd", "Cd", "Cd", "Cd", "Se", "Se", "Se", "Se", "Se", "Se", "Se", "Cd", "Cd", "Cd", "Cd", "Cd", "Cd", "Cd", "Se", "Se", "Se", "Se", "Se", "Se", "Se", "Cd", "Cd", "Cd", "Cd", "Cd", "Cd", "Cd", "Se", "Se", "Se", "Se", "Se", "Se", "Se", "Cd", "Cd", "Cd", "Cd", "Cd", "Cd", "Cd", "Se", "Se", "Se", "Se", "Se", "Se", "Se", "Cd", "Cd", "Cd", "Cd", "Cd", "Cd", "Se", "Se", "Se", "Se", "Se", "Se", "Se", "Cd", "Si", "Si", "Si", "Si", "Si", "Si", "Ir", "Ir", "Ir", "Ir", "Ir", "Ir", "Ir", "Ir", "Ir", "Ir", "Ir", "Ir", "Si", "Si", "Si", "Si", "Si", "Si", "Si", "Si", "Si", "Si", "Si", "Si", "Ir", "Ir", "Ir", "Ir", "Ir", "Ir", "Ir", "Ir", "Ir", "Ir", "Ir", "Ir", "Si", "Si", "Si", "Si", "Si", "Si", "Si", "Si", "Si", "Si", "Si", "Si", "Ir", "Ir", "Ir", "Ir", "Ir", "Ir", "Ir", "Ir", "Ir", "Ir", "Ir", "Ir"], "cartesian_positions_angstrom": [[3.472, 6.618, -16.914], [-4.075, 2.308, -17.046], [2.288, 3.519, -16.941], [-9.512, 4.183, -16.892], [-3.044, 5.476, -16.857], [-2.081, 8.511, -16.891], [-5.588, 4.611, -16.283], [0.797, 5.786, -16.128], [-0.26, 2.762, -16.091], [-4.804, 7.611, -15.973], [7.53, 7.103, -15.905], [2.034, 8.946, -15.919], [-2.516, 1.608, -15.302], [-7.773, 3.512, -15.266], [-6.899, 6.429, -15.227], [-1.368, 5.035, -15.145], [-0.256, 8.101, -15.16], [5.223, 6.184, -15.086], [2.436, 6.766, -14.784], [0.472, 0.997, -14.746], [1.375, 3.911, -14.79], [-4.989, 2.932, -14.751], [-4.088, 5.717, -14.692], [-3.071, 8.691, -14.665], [3.64, 4.701, -14.195], [4.246, 8.202, -14.221], [-1.124, 10.075, -14.171], [-2.77, 3.576, -14.002], [-1.865, 6.873, -13.804], [-6.222, 4.688, -13.74], [2.245, 2.05, -12.791], [6.238, 5.604, -12.79], [-1.608, 0.62, -12.793], [0.897, 7.926, -12.675], [-0.26, 4.569, -12.592], [2.343, 4.69, -11.923], [3.421, 8.543, -12.018], [-9.923, 3.598, -11.938], [-2.238, 2.994, -11.719], [-1.326, 6.83, -11.489], [-6.193, 5.283, -11.539], [4.304, 7.561, -9.595], [-6.574, 3.693, -9.484], [2.308, 3.706, -9.362], [-0.002, 0.043, -9.308], [-2.156, 3.762, -9.144], [-0.039, 7.47, -9.066], [-4.352, 7.462, -8.935], [-8.68, 5.011, -8.441], [4.372, 5.115, -8.493], [-4.375, 4.934, -8.392], [-2.194, 8.83, -8.414], [-2.228, 1.172, -8.472], [0.084, 4.93, -8.422], [2.154, 8.787, -8.496], [-8.692, 5.018, -5.757], [4.346, 5.018, -5.757], [-4.346, 5.018, -5.757], [-2.173, 8.782, -5.757], [-2.173, 1.255, -5.757], [0.0, 5.018, -5.757], [2.173, 8.782, -5.757], [-6.519, 3.764, -4.877], [-4.346, 7.528, -4.877], [-2.173, 3.764, -4.877], [0.0, 7.528, -4.877], [0.0, 0.0, -4.877], [2.173, 3.764, -4.877], [4.346, 7.528, -4.877], [-6.519, 3.764, -2.212], [-4.346, 7.528, -2.212], [-2.173, 3.764, -2.212], [0.0, 7.528, -2.212], [0.0, 0.0, -2.212], [2.173, 3.764, -2.212], [4.346, 7.528, -2.212], [-8.692, 5.018, -1.332], [4.346, 5.018, -1.332], [-4.346, 5.018, -1.332], [-2.173, 8.782, -1.332], [-2.173, 1.255, -1.332], [0.0, 5.018, -1.332], [2.173, 8.782, -1.332], [-8.692, 5.018, 1.332], [4.346, 5.018, 1.332], [-4.346, 5.018, 1.332], [-2.173, 8.782, 1.332], [-2.173, 1.255, 1.332], [0.0, 5.018, 1.332], [2.173, 8.782, 1.332], [-6.519, 3.764, 2.212], [-4.346, 7.528, 2.212], [-2.173, 3.764, 2.212], [0.0, 7.528, 2.212], [0.0, 0.0, 2.212], [2.173, 3.764, 2.212], [4.346, 7.528, 2.212], [-6.519, 3.764, 4.877], [-4.346, 7.528, 4.877], [-2.173, 3.764, 4.877], [0.0, 7.528, 4.877], [0.0, 0.0, 4.877], [2.173, 3.764, 4.877], [4.346, 7.528, 4.877], [-8.692, 5.018, 5.757], [4.346, 5.018, 5.757], [-4.346, 5.018, 5.757], [-2.173, 8.782, 5.757], [-2.173, 1.255, 5.757], [0.0, 5.018, 5.757], [2.173, 8.782, 5.757], [-8.717, 5.195, 8.423], [4.221, 4.916, 8.434], [-4.349, 5.042, 8.391], [-2.176, 8.765, 8.424], [-2.158, 1.275, 8.402], [0.189, 4.938, 8.413], [2.159, 8.766, 8.38], [-6.545, 3.763, 9.162], [-2.151, 3.81, 9.223], [4.352, 7.529, 9.199], [8.706, 7.54, 9.287], [-4.372, 7.52, 9.33], [2.187, 3.759, 9.609], [0.021, 7.484, 9.278], [-6.482, 3.561, 11.741], [-2.414, 3.828, 11.812], [4.337, 7.778, 11.788], [-10.765, 3.76, 11.92], [-4.501, 7.281, 11.979], [0.251, 7.445, 11.905], [-2.138, 8.628, 12.496], [4.443, 5.274, 12.721], [-2.093, 1.362, 12.789], [-0.064, 4.894, 12.81], [-8.557, 4.707, 12.985], [-4.549, 4.845, 13.041], [2.231, 8.739, 13.046], [2.286, 3.726, 14.048], [-2.009, 8.654, 14.804], [5.269, 5.984, 14.813], [-0.978, 5.032, 14.978], [-7.9, 3.711, 15.109], [-2.294, 1.707, 15.182], [-5.989, 6.673, 15.468], [2.15, 9.062, 15.67], [-5.52, 4.418, 15.608], [7.579, 7.023, 15.767], [-4.199, 8.087, 15.815], [-0.022, 2.723, 15.807], [1.124, 5.783, 15.883], [-2.59, 3.827, 16.16], [-0.608, 9.77, 16.303], [4.893, 7.782, 16.267], [-1.663, 6.846, 16.306], [-8.025, 5.806, 16.294], [3.852, 4.905, 16.385], [0.703, 0.702, 16.871], [-3.848, 5.845, 16.928], [-4.819, 2.524, 16.89], [2.638, 7.159, 17.07], [1.579, 3.943, 17.172], [-2.712, 9.068, 17.363], [1.249, 9.316, 17.859], [-6.332, 4.844, 17.831], [-1.028, 3.13, 17.896], [6.578, 7.457, 17.959], [0.071, 6.232, 17.95], [-5.322, 8.131, 18.056], [-8.628, 4.056, 18.704], [-3.244, 2.125, 18.666], [3.257, 3.349, 18.857], [-2.196, 5.238, 18.796], [4.293, 6.466, 18.839], [-1.097, 8.348, 18.92], [-0.533, 1.193, 19.183], [-5.958, 3.009, 19.299], [0.535, 4.304, 19.337], [-4.906, 6.139, 19.219], [1.6, 7.44, 19.308], [-3.808, 9.366, 19.432], [1.733, 2.123, 20.182], [-3.701, 3.984, 20.142], [2.842, 5.23, 20.245], [-2.564, 7.08, 20.261], [3.946, 8.413, 20.122], [-1.393, 10.339, 20.146], [-7.608, 3.67, 20.936], [-2.201, 1.789, 20.893], [-6.553, 6.735, 20.985], [-1.17, 4.828, 20.99], [5.282, 6.141, 21.065], [-0.093, 8.021, 21.141], [-5.373, 4.618, 21.811], [0.009, 2.652, 21.82], [-4.25, 7.666, 21.944], [1.199, 5.856, 21.973], [7.758, 7.239, 21.786], [2.235, 8.951, 21.83], [-8.111, 5.553, 22.429], [-2.705, 3.623, 22.45], [3.888, 4.794, 22.423], [-1.538, 6.626, 22.458], [5.001, 8.128, 22.324], [-0.418, 10.071, 22.429]]}, "structure_relaxed_in_r2scan": {"lattice_angstrom": [[8.692, 7.528, 0.0], [-10.865, 3.764, 0.0], [-7.183, -0.805, 40.045]], "species": ["Si", "Si", "Si", "Si", "Si", "Si", "Si", "Si", "Si", "Si", "Si", "Si", "Ir", "Ir", "Ir", "Ir", "Ir", "Ir", "Ir", "Ir", "Ir", "Ir", "Ir", "Ir", "Si", "Si", "Si", "Si", "Si", "Si", "Cd", "Se", "Cd", "Cd", "Cd", "Se", "Se", "Se", "Se", "Se", "Se", "Cd", "Cd", "Cd", "Cd", "Cd", "Cd", "Cd", "Se", "Se", "Se", "Se", "Se", "Se", "Se", "Cd", "Cd", "Cd", "Cd", "Cd", "Cd", "Cd", "Se", "Se", "Se", "Se", "Se", "Se", "Se", "Cd", "Cd", "Cd", "Cd", "Cd", "Cd", "Cd", "Se", "Se", "Se", "Se", "Se", "Se", "Se", "Cd", "Cd", "Cd", "Cd", "Cd", "Cd", "Cd", "Se", "Se", "Se", "Se", "Se", "Se", "Se", "Cd", "Cd", "Cd", "Cd", "Cd", "Cd", "Cd", "Se", "Se", "Se", "Se", "Se", "Se", "Se", "Cd", "Cd", "Cd", "Cd", "Cd", "Cd", "Cd", "Se", "Se", "Se", "Se", "Se", "Se", "Se", "Cd", "Cd", "Cd", "Cd", "Cd", "Cd", "Se", "Se", "Se", "Se", "Se", "Se", "Se", "Cd", "Si", "Si", "Si", "Si", "Si", "Si", "Ir", "Ir", "Ir", "Ir", "Ir", "Ir", "Ir", "Ir", "Ir", "Ir", "Ir", "Ir", "Si", "Si", "Si", "Si", "Si", "Si", "Si", "Si", "Si", "Si", "Si", "Si", "Ir", "Ir", "Ir", "Ir", "Ir", "Ir", "Ir", "Ir", "Ir", "Ir", "Ir", "Ir", "Si", "Si", "Si", "Si", "Si", "Si", "Si", "Si", "Si", "Si", "Si", "Si", "Ir", "Ir", "Ir", "Ir", "Ir", "Ir", "Ir", "Ir", "Ir", "Ir", "Ir", "Ir"], "cartesian_positions_angstrom": [[3.426, 6.576, -16.817], [-4.15, 2.281, -17.007], [2.189, 3.517, -16.913], [-9.342, 3.883, -17.041], [-3.117, 5.5, -16.759], [-2.117, 8.487, -16.767], [-5.648, 4.598, -16.179], [0.745, 5.821, -16.076], [-0.593, 2.986, -15.731], [-4.874, 7.676, -15.887], [7.436, 7.027, -15.984], [1.995, 8.906, -15.836], [-2.591, 1.55, -15.303], [-7.798, 3.435, -15.19], [-6.901, 6.451, -15.161], [-1.372, 5.17, -15.058], [-0.288, 8.053, -15.055], [5.228, 6.222, -14.988], [2.406, 6.706, -14.714], [0.406, 0.977, -15.156], [1.411, 3.967, -14.753], [-5.006, 2.955, -14.649], [-4.119, 5.774, -14.607], [-3.081, 8.7, -14.558], [3.642, 4.691, -14.063], [4.146, 8.201, -14.159], [-1.22, 10.188, -14.09], [-2.754, 3.571, -14.035], [-1.865, 6.962, -13.621], [-6.256, 4.731, -13.686], [2.032, 1.797, -13.042], [6.289, 5.741, -12.701], [-1.3, 0.646, -12.91], [0.915, 8.198, -12.635], [-0.155, 4.641, -12.553], [2.422, 4.781, -11.866], [3.457, 8.734, -11.947], [-9.512, 3.193, -11.721], [-2.088, 2.943, -11.767], [-1.406, 6.732, -11.355], [-6.228, 5.372, -11.508], [4.331, 7.582, -9.606], [-6.61, 3.682, -9.545], [2.365, 3.691, -9.393], [0.014, -0.014, -9.398], [-2.133, 3.769, -9.202], [-0.026, 7.479, -9.064], [-4.334, 7.406, -8.987], [-8.692, 5.014, -8.429], [4.422, 5.117, -8.481], [-4.367, 4.888, -8.388], [-2.204, 8.802, -8.378], [-2.181, 1.164, -8.48], [0.117, 4.921, -8.412], [2.163, 8.792, -8.472], [-8.692, 5.018, -5.757], [4.346, 5.018, -5.757], [-4.346, 5.018, -5.757], [-2.173, 8.782, -5.757], [-2.173, 1.255, -5.757], [0.0, 5.018, -5.757], [2.173, 8.782, -5.757], [-6.519, 3.764, -4.877], [-4.346, 7.528, -4.877], [-2.173, 3.764, -4.877], [0.0, 7.528, -4.877], [0.0, 0.0, -4.877], [2.173, 3.764, -4.877], [4.346, 7.528, -4.877], [-6.519, 3.764, -2.212], [-4.346, 7.528, -2.212], [-2.173, 3.764, -2.212], [0.0, 7.528, -2.212], [0.0, 0.0, -2.212], [2.173, 3.764, -2.212], [4.346, 7.528, -2.212], [-8.692, 5.018, -1.332], [4.346, 5.018, -1.332], [-4.346, 5.018, -1.332], [-2.173, 8.782, -1.332], [-2.173, 1.255, -1.332], [0.0, 5.018, -1.332], [2.173, 8.782, -1.332], [-8.692, 5.018, 1.332], [4.346, 5.018, 1.332], [-4.346, 5.018, 1.332], [-2.173, 8.782, 1.332], [-2.173, 1.255, 1.332], [0.0, 5.018, 1.332], [2.173, 8.782, 1.332], [-6.519, 3.764, 2.212], [-4.346, 7.528, 2.212], [-2.173, 3.764, 2.212], [0.0, 7.528, 2.212], [0.0, 0.0, 2.212], [2.173, 3.764, 2.212], [4.346, 7.528, 2.212], [-6.519, 3.764, 4.877], [-4.346, 7.528, 4.877], [-2.173, 3.764, 4.877], [0.0, 7.528, 4.877], [0.0, 0.0, 4.877], [2.173, 3.764, 4.877], [4.346, 7.528, 4.877], [-8.692, 5.018, 5.757], [4.346, 5.018, 5.757], [-4.346, 5.018, 5.757], [-2.173, 8.782, 5.757], [-2.173, 1.255, 5.757], [0.0, 5.018, 5.757], [2.173, 8.782, 5.757], [-8.712, 5.174, 8.438], [4.225, 4.922, 8.442], [-4.344, 5.044, 8.408], [-2.173, 8.774, 8.437], [-2.166, 1.26, 8.414], [0.174, 4.937, 8.429], [2.168, 8.759, 8.396], [-6.537, 3.757, 9.16], [-2.146, 3.794, 9.209], [4.354, 7.516, 9.231], [8.703, 7.541, 9.288], [-4.369, 7.533, 9.306], [2.188, 3.754, 9.584], [0.018, 7.486, 9.269], [-6.434, 3.563, 11.759], [-2.366, 3.826, 11.817], [4.313, 7.732, 11.848], [-10.792, 3.751, 11.939], [-4.488, 7.286, 11.968], [0.239, 7.476, 11.91], [-2.143, 8.636, 12.51], [4.379, 5.199, 12.726], [-2.121, 1.348, 12.806], [-0.066, 4.926, 12.787], [-8.552, 4.644, 12.942], [-4.482, 4.866, 12.973], [2.222, 8.734, 13.051], [2.197, 3.636, 14.012], [-2.071, 8.665, 14.83], [5.187, 5.894, 14.821], [-0.928, 5.062, 14.991], [-7.936, 3.726, 15.131], [-2.308, 1.715, 15.206], [-5.994, 6.665, 15.504], [2.148, 9.026, 15.712], [-5.583, 4.38, 15.718], [7.602, 7.034, 15.78], [-4.221, 8.085, 15.843], [-0.066, 2.8, 15.769], [1.112, 5.831, 15.963], [-2.624, 3.892, 16.145], [-0.626, 9.767, 16.309], [4.899, 7.717, 16.236], [-1.665, 6.857, 16.317], [-8.056, 5.868, 16.248], [3.845, 4.937, 16.511], [0.726, 0.725, 16.829], [-3.864, 5.872, 16.959], [-4.624, 2.427, 16.675], [2.676, 7.172, 17.138], [1.582, 3.953, 17.178], [-2.712, 9.066, 17.383], [1.242, 9.35, 17.854], [-6.36, 4.798, 17.869], [-1.098, 3.136, 17.864], [6.61, 7.474, 17.945], [0.093, 6.243, 18.044], [-5.317, 8.152, 18.142], [-8.597, 4.097, 18.672], [-3.264, 2.029, 18.635], [3.271, 3.206, 18.812], [-2.164, 5.242, 18.765], [4.364, 6.583, 18.877], [-1.061, 8.416, 18.919], [-0.489, 1.223, 19.203], [-5.985, 2.955, 19.43], [0.522, 4.176, 19.302], [-4.87, 6.084, 19.203], [1.653, 7.547, 19.361], [-3.77, 9.447, 19.454], [1.692, 2.124, 20.2], [-3.713, 3.96, 20.077], [2.872, 5.2, 20.136], [-2.576, 7.121, 20.215], [3.872, 8.458, 20.224], [-1.404, 10.4, 20.143], [-7.584, 3.688, 20.966], [-2.173, 1.812, 20.857], [-6.531, 6.71, 20.892], [-1.177, 4.845, 20.926], [5.295, 6.162, 21.103], [-0.104, 8.057, 21.135], [-5.362, 4.713, 21.778], [-0.003, 2.751, 21.839], [-4.268, 7.679, 21.919], [1.134, 5.77, 21.802], [7.766, 7.31, 21.799], [2.174, 8.796, 22.031], [-8.12, 5.609, 22.39], [-2.717, 3.652, 22.386], [3.852, 4.692, 22.408], [-1.581, 6.625, 22.411], [5.013, 8.217, 22.334], [-0.426, 10.162, 22.423]]}}], "notes_on_the_results": {"notes": ["in cell 1 the two interfaces together are rich in the semiconductor's anions, as the search could choose among a face's endings and add atoms; a real contact with fewer to draw on could have another barrier", "the search could add or remove atoms at the chemical potentials given, as if from a reservoir, and the interface energy includes what that gained; had the two crystals been their only source, with pure elements left over, the same cells would give 2.06 J/m², or less if those elements reacted in turn", "the learned potential has this contact's own cell up to 5% from r²SCAN's, so its choice of cells, and the strain energy that the interface energy rests on, are less sure", "the calculated gap is 0.2 to 0.4 eV narrower than the measured one"]}, "run_times": ["structure search with the learned potential PET-MAD, 2 runs (195 to 205 atoms): 852 to 1,028 s each on 16 vCPUs (Intel Xeon).", "r²SCAN relaxation in our DFT code (195 atoms): 1,286 s on 16 vCPUs (AMD EPYC).", "r²SCAN single point in our DFT code (195 atoms): 752 s on 60 vCPUs (Intel Xeon).", "r²SCAN relaxation in our DFT code (205 atoms): 456 s on 60 vCPUs (Intel Xeon).", "r²SCAN single point in our DFT code (205 atoms): 424 s on 60 vCPUs (Intel Xeon)."]}